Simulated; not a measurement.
{"formula": "GaAlAs2", "space_group": "P-4m2", "property": "Seebeck coefficient against doping and temperature", "of": {"carriers": "holes"}, "method": {"name": "Boltzmann equation at a constant relaxation time, on r²SCAN's bands with spin–orbit coupling", "program": "The DFT code and BoltzTraP2 26.3.1"}, "notes": ["BoltzTraP2 interpolated the bands from 359 k-points that symmetry leaves distinct, and misses further points near the edges by about 1 meV.", "Each mass is that of one parabolic band with as many holes and the same conductivity or Seebeck coefficient.", "The values without an axis are for grains of all orientations side by side.", "While one sign of carrier conducts, the coefficient depends on how the relaxation time changes with energy, and not on its length. The second set of values has scattering in proportion to the density of states, which in doped crystals missed measurements by more, nearly always falling short, and sometimes had the wrong sign.", "Doping only moves the Fermi level in the static crystal's bands, which is crude at 10²¹ per cm³. Phonon drag and polarons are left out, and whether the crystal can be so doped or so heated isn't calculated.", "The remaining notes are on the crystal's structure and ground state.", "The gap in r²SCAN is typically 20 to 30% too narrow, by our tests."], "caution": "Some of these results are doubtful; see the notes after them.", "values": {"net_doping_per_cm3": [1e+18, 1e+19, 1e+20, 1e+21], "seebeck_coefficient_microvolt_per_K": {"300 K": [470, 279, 121, 45], "600 K": [587, 391, 210, 86], "900 K": [659, 462, 272, 121]}, "seebeck_coefficient_with_scattering_by_density_of_states_microvolt_per_K": {"300 K": [373, 195, 66, 22], "600 K": [497, 303, 134, 46], "900 K": [567, 372, 189, 69]}, "seebeck_coefficient_by_axis_microvolt_per_K": {"a": {"300 K": [469, 278, 121, 44], "600 K": [586, 390, 209, 86], "900 K": [658, 461, 271, 121]}, "c": {"300 K": [474, 281, 122, 45], "600 K": [589, 393, 211, 86], "900 K": [660, 463, 274, 122]}}, "conductivity_over_relaxation_time_1e18_per_ohm_m_s": {"300 K": [0.055, 0.54, 5.2, 47], "600 K": [0.052, 0.51, 5.0, 47], "900 K": [0.05, 0.5, 4.9, 47]}, "conductivity_over_relaxation_time_by_axis_1e18_per_ohm_m_s": {"a": {"300 K": [0.056, 0.56, 5.3, 47], "600 K": [0.052, 0.52, 5.1, 47], "900 K": [0.05, 0.5, 4.9, 47]}, "c": {"300 K": [0.052, 0.52, 5.0, 47], "600 K": [0.05, 0.5, 4.9, 47], "900 K": [0.049, 0.49, 4.8, 46]}}, "undoped_seebeck_coefficient_microvolt_per_K": {"900 K": -388}, "undoped_seebeck_coefficient_with_scattering_by_density_of_states_microvolt_per_K": {"900 K": -695}, "undoped_seebeck_coefficient_by_axis_microvolt_per_K": {"a": {"900 K": -407}, "c": {"900 K": -344}}, "undoped_conductivity_over_relaxation_time_1e18_per_ohm_m_s": {"900 K": 0.0015}, "undoped_conductivity_over_relaxation_time_by_axis_1e18_per_ohm_m_s": {"a": {"900 K": 0.0016}, "c": {"900 K": 0.0014}}, "undoped_carriers_of_each_sign_per_cm3": {"900 K": 8700000000000000.0}, "fermi_level_below_the_valence_band_top_eV": {"300 K": [-0.06, 0.0, 0.09, 0.32], "600 K": [-0.2, -0.08, 0.06, 0.31], "900 K": [-0.36, -0.18, 0.01, 0.29]}, "conductivity_mass_in_electron_masses": {"300 K": [0.51, 0.52, 0.54, 0.6], "600 K": [0.55, 0.55, 0.56, 0.6], "900 K": [0.57, 0.57, 0.58, 0.6]}, "seebeck_mass_in_electron_masses": {"300 K": [0.83, 0.86, 0.98, 1.5], "600 K": [1.0, 1.0, 1.1, 1.5], "900 K": [1.2, 1.2, 1.3, 1.5]}, "highest_power_factor_over_relaxation_time_1e10_W_per_m_K2_s": {"300 K": 9.3, "600 K": 35, "900 K": 69}, "doping_at_that_power_factor_per_cm3": {"300 K": 1e+21, "600 K": 1e+21, "900 K": 1e+21}, "seebeck_coefficient_at_that_power_factor_microvolt_per_K": {"300 K": 45, "600 K": 86, "900 K": 121}, "with_a_coefficient_of_at_least_100_microvolt_per_K": {"highest_power_factor_over_relaxation_time_1e10_W_per_m_K2_s": {"300 K": 8.0, "600 K": 33}, "doping_at_that_power_factor_per_cm3": {"300 K": 2e+20, "600 K": 7e+20}, "seebeck_coefficient_at_that_power_factor_microvolt_per_K": {"300 K": 102, "600 K": 101}}, "gap_of_these_bands_eV": 1.37}, "structure": {"cell": {"a": 4.013, "c": 5.668}, "sites": [["Ga", "1a", 0, 0, 0], ["Al", "1c", 0.5, 0.5, 0.5], ["As", "2g", 0, 0.5, 0.2507]], "relaxed_in": "r²SCAN", "starting_structure": "an ordered model of a disordered alloy, made by putting other elements into a structure from the Materials Project or the Crystallography Open Database and relaxing it with the learned potential PET-OMat"}, "ground_state": {"method": "r²SCAN", "program": "dft", "energy_above_hull_meV_per_atom": 4, "magnetic_order": "none"}, "notes_on_the_results": {"notes": ["The bands have a gap of 1.37 eV, against a gap of 1.47 eV without spin–orbit coupling.", "Within 0.3 eV of their top, the valence bands have maxima at Γ (one valley) and at Γ (one valley, 0.02 eV lower).", "The undoped values hang on the gap, and the coefficient above all on the assumption that electrons and holes have the same relaxation time. At 900 K they hold only for a perfect crystal, since a real one's defects can outnumber so few carriers. At 300 and 600 K the gap is too wide for the sums to give them.", "The highest power factor is sought among the dopings of 10¹⁷ to 10²¹ per cm³ that give the coefficient the carriers' own sign, and leave the Fermi level within 0.5 eV of the gap. At 300, 600 and 900 K it is still rising at one of those limits. At 300 and 600 K its coefficient is under 100 μV/K in size, so the carriers' own conduction of heat would leave a poor thermoelectric."], "on_the_method": {"known_error": "In our only tests with gaps over 1 eV in r²SCAN, on three oxides and TiCoSb, whose gaps reach 2.2 eV, it fell short of all 14 measured coefficients, typically by a third."}}, "run_times": {"this_property": ["r²SCAN+SOC single point with band energies, 2 runs (4 atoms, 96 k-points): 15 s (bands at 50 k-points) and 16 s (bands at 60 k-points) on 4 vCPUs.", "r²SCAN+SOC single point with band energies, 2 runs (4 atoms, 96 k-points): 8 s (bands at 148 k-points) and 13 s (bands at 137 k-points) on 16 vCPUs (AMD EPYC).", "BoltzTraP2, band interpolation and Boltzmann transport (4 atoms, 12 bands, 359 irreducible k-points): 23 s on 4 vCPUs (AMD EPYC).", "BoltzTraP2, band interpolation and search for valleys (4 atoms, 12 bands, 359 irreducible k-points): 25 s on 4 vCPUs (AMD EPYC).", "Together these used 11 vCPU-minutes."]}}